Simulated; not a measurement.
{"formula": "GeSe", "space_group": "Pnma", "property": "relaxed structure and ground state", "method": {"name": "PBE", "program": "dft", "in_general": "The crystal is relaxed with density functional theory in a plane-wave PAW code, using PBE, a GGA functional, with spin. DFT starts from a learned potential's guess (PET-MAD or PET-OMat) where that lies near the starting structure, and from the starting structure too where the guess goes far. A few collinear magnetic orders are tried wherever a moment survives, and the relaxation keeps the starting symmetry unless such an order lowers it. All this is at 0 K, for perfectly ordered crystals, without zero-point energy, spin–orbit coupling, a Hubbard U or long-range dispersion forces."}, "structure": {"cell": {"a": 11.178, "b": 3.876, "c": 4.544}, "sites": [["Ge", "4c", 0.1263, 0.25, 0.1214], ["Se", "4c", 0.3524, 0.25, 1.0004]], "relaxed_in": "PBE", "starting_structure": "a measured one from the Crystallography Open Database", "before_relaxation": {"space_group": "Pnma", "cell": {"a": 10.79, "b": 3.82, "c": 4.38}, "sites": [["Ge", "4c", 0.121, 0.25, 0.106], ["Se", "4c", 0.352, 0.25, 0.997]]}}, "values": {"volume_Å3_per_atom": 24.61, "density_g_per_cm3": 5.11, "formation_energy_eV_per_atom": -0.227, "band_gap_eV": 0.9, "least_direct_gap_eV": 0.98, "magnetic_order": "none"}, "measured": ["Measured at an unlisted temperature: a = 10.790 Å, b = 3.820 Å and c = 4.380 Å (Okazaki, Journal of the Physical Society of Japan 13, 1151, 1958; COD 1528768). The relaxed volume is 9.1% larger. In the measured cell, the relaxed fractional coordinates put every atom within 0.09 Å of its measured place."], "notes_on_the_results": {"notes": ["Relaxed GeSe: space group Pnma, 8 atoms in the primitive cell, 24.61 Å³ per atom, 5.11 g/cm³", "Neighbours: Ge has 3 Se (1 at 2.59 and 2 at 2.60 Å) [GeSe₃ trigonal pyramid]. Se has 3 Ge (1 at 2.59 and 2 at 2.60 Å). The shortest Ge–Ge distance is 3.60 Å.", "The strongest bonds, judged by their lengths, form layers, and the shortest contact between those is Ge–Se at 3.51 Å.", "Formation energy: −0.227 eV per atom, from Ge (space group Fd-3m) and trigonal Se (space group P3_121).", "Magnetism: no moments survive from a start with parallel spins.", "Band gap (PBE): 0.90 eV, indirect, from a point near k = (0, 0, 0.33) to Γ. The least direct gap is 0.98 eV, at Γ. Here k is in the reciprocal axes of the conventional cell."]}, "run_times": {"this_calculation": ["PBE single point (8 atoms, 50 k-points, spin-polarised): 14 s on 4 vCPUs (Intel Xeon).", "PBE relaxation, 2 runs (8 atoms): 58 s (100 k-points, 9 steps) and 78 s (210 k-points, 7 steps) on 4 vCPUs (AMD EPYC).", "PBE single point with band energies, 3 runs (8 atoms, 120 k-points): from 12 s (bands at 8 k-points) to 32 s (bands at 129 k-points) on 4 vCPUs (AMD EPYC), summing to 59 s.", "Together these used 14 vCPU-minutes."]}}